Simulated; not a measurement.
{"property": "adsorption energy", "adsorbate": "Ru(EtCp)2", "adsorbate_name": "bis(ethylcyclopentadienyl)ruthenium", "adsorbate_formula": "C14H18Ru", "surface": "bare bixbyite Y₂O₃(111)", "series": ["Adsorption of compounds of Ru on bare bixbyite Y₂O₃(111), changing the ligands", "Adsorption of Ru(EtCp)2 on bare oxides, changing the oxide", "Adsorption of Ru(EtCp)2 on bixbyite Y₂O₃(111), changing how the surface is ended"], "definition": "The energy of the slab with one adsorbate, less those of the relaxed clean slab and the free adsorbate, so that a negative one means binding. It has no zero-point, thermal or spin–orbit term.", "method": "Plane-wave PAW DFT, with a dipole correction and Gaussian smearing of 0.01 eV, extrapolated to none. r²SCAN+rVV10 relaxed the slabs at a cutoff of 570 eV with the Γ point. rev-vdW-DF2, RPBE-D3, HSE06-D3 and ωB97M-V are self-consistent single points on those structures, at 510 eV (570 for ωB97M-V). D3 is the dftd3 library's, with zero damping for RPBE and Becke–Johnson damping for HSE06. The free adsorbate is in a box, at Γ, relaxed from a conformer that the learned potential OrbMol chose. The DFT code's cutoffs are the middle of a smooth edge, and its single points have its search for lower electronic states. The slab's runs have no spin, and that with the adsorbate was tested for a magnetic state.", "slab": "The slab was cut from the bulk crystal, with 3 trilayers, of which the lowest is held. Its back is bare and relaxed. Its cell has 72 O and 48 Y, and one adsorbate on one side, which is 0.52 per nm².", "search": "The learned potential PET-MAD with D3 and another learned potential proposed poses from 240 starts and 48 further moves. DFT took a few steps in 14 trials, and went on to relax 4. The search was for the whole molecule, and didn't look for its reactions, whose products may lie much lower. A further search with PET-MAD, from 80 more starts, let the molecule's ligands slip on its metal, and DFT's trials include its best whole poses. Starts were put in contact, so a barrier may lie between the gas and a structure here.", "known_errors": "Against 25 measured energies of small molecules on bare MgO, TiO₂ and ZnO, r²SCAN+rVV10 passed our check. It missed them by 0.12 eV on average (20% of their mean), always binding too strongly, and changes between like cases by 0.08 eV (23%). The other methods' errors in the energies were 9% in rev-vdW-DF2, 17% in RPBE-D3, 24% in HSE06-D3 and 19% in ωB97M-V. None of those adsorbates had Ru, so this case counts as unchecked. In 76 adsorptions of molecules on silicon and, less often, its oxide and nitride, mostly weak ones, the mean differences from our values corrected to CCSD(T) were 8% (0.05 eV) for r²SCAN+rVV10, 10% for rev-vdW-DF2, 12% for ωB97M-V, 15% for RPBE-D3 and 17% for HSE06-D3. In 70 random cases, two searches that were at least as thorough as this one differed by over 0.05 eV in five (by up to 1.2 eV, or about 50%), and in a sixth only one of them found a minimum with the molecule whole. So a lower structure is missed in a few per cent or more. In 25 cases, 1.3 to 2 times the area moved the energy by 0.02 eV on average (1%), and 0.19 at most. In 27 cases on nine crystalline faces, a slab half as thick again moved it by 0.01 eV on average (1%) and 0.08 at most, but on rutile TiO₂(110) the thickness moved it by up to 0.3 eV (12%).", "adsorption_energy_eV": {"r²SCAN+rVV10": -1.41, "rev-vdW-DF2": -1.17, "RPBE-D3": -1.23, "HSE06-D3": -1.61, "ωB97M-V": -1.48}, "agreement": "The 5 functionals agree on the sign. They span 0.44 eV, or 31% of r²SCAN+rVV10's value.", "log10_of_the_desorption_rate_per_s": {"about": "Only an estimate, which takes the binding energy for the barrier. Its prefactor of 1e16 per second is assumed, and could be off by two or three powers of ten. Each 0.1 eV of error in the energy is about another, and r²SCAN+rVV10 mostly binds too strongly, so the true rate is probably higher, and may lie outside the range. A reaction may come first.", "150 °C": {"r²SCAN+rVV10": -1, "range_over_the_functionals": [-3, 2]}, "300 °C": {"r²SCAN+rVV10": 4, "range_over_the_functionals": [2, 6]}}, "in_r²SCAN+rVV10": {"geometry": {"about": "A bond here is a distance within 0.4 Å of the sum of two covalent radii, or 0.3 Å with H.", "binding": "2 of its C are each bonded to 1 Y of the surface.", "bonds_to_the_surface": {"adsorbate C (which had bonds to 2 C, 1 H and 1 Ru) to surface Y (which had bonds to 5 O)": {"ang": [2.99, 3.0], "bond_index_ICOBI": [0.07, 0.06]}}, "height_of_its_lowest_C_over_the_outermost_O_ang": 1.48, "its_most_changed_bonds_free_and_adsorbed_ang": {"Ru–C": [[2.181, 2.166], [2.18, 2.166], [2.177, 2.173], [2.181, 2.177]], "C–C": [[1.428, 1.441], [1.427, 1.437], [1.428, 1.437], [1.432, 1.438]]}, "largest_move_in_the_slab_but_for_H_ang": {"Y": 0.06}, "shortest_distance_to_its_periodic_images_ang": 8.16}, "parts_of_the_energy_eV": {"straining_the_slab": 0.08, "straining_the_adsorbate": 0.09, "joining_the_two_in_those_shapes": -1.58}, "rVV10's_term_within_the_whole_eV": -0.61, "bader_charges_e": {"net_on_the_adsorbate's_atoms": -0.03, "at_its_closest_bonds_before_and_after": {"adsorbate C (which had bonds to 2 C, 1 H and 1 Ru)": [-0.12, -0.2], "surface Y (which had bonds to 5 O)": [2.19, 2.2]}}, "dipole_of_the_free_adsorbate_debye": 0.55, "shift_of_the_vacuum_level_on_adsorption_eV": -0.64, "other_relaxed_structures": [{"binding": "1 of its C is bonded to 1 Y of the surface.", "closest_bonds": ["adsorbate C (which had bonds to 2 C, 1 H and 1 Ru) to surface Y (which had bonds to 5 O), 2.98 Å"], "energy_from_the_same_zero_eV": -1.4}, {"binding": "Its H is near enough to the surface's Y for a long or partial bond.", "closest_bonds": ["adsorbate H (which had bonds to 1 C) to surface Y (which had bonds to 5 O), 2.59 Å"], "energy_from_the_same_zero_eV": -1.38}], "structure": {"about": "In Å, from the slab's nearest atom, with z along the outward normal.", "cell_ang": [[14.966, 0.0, 0.0], [-7.483, 12.961, 0.0], [0.0, 0.0, 32.0]], "adsorbate": ["Ru -3.74 -0.29 3.44", "C -4.17 0.71 5.33", "C -4.57 -0.67 5.43", "C -5.93 -1.19 5.73", "C -7.05 -0.20 5.43", "C -3.39 -1.46 5.23", "C -2.28 -0.59 5.02", "C -2.76 0.76 5.08", "H -4.82 1.56 5.41", "H -6.09 -2.12 5.18", "H -5.97 -1.47 6.79", "H -6.99 0.67 6.08", "H -8.03 -0.66 5.59", "H -7.00 0.15 4.40", "H -3.35 -2.54 5.25", "H -1.26 -0.88 4.83", "H -2.17 1.65 4.94", "C -3.72 -1.50 1.63", "C -5.05 -1.00 1.84", "C -6.31 -1.81 1.99", "C -6.09 -3.31 1.81", "C -4.98 0.43 1.80", "C -3.61 0.81 1.58", "C -2.82 -0.39 1.48", "H -3.41 -2.54 1.65", "H -6.76 -1.63 2.97", "H -7.04 -1.41 1.27", "H -5.41 -3.70 2.58", "H -5.63 -3.53 0.84", "H -7.02 -3.86 1.88", "H -5.81 1.11 1.94", "H -3.22 1.83 1.54", "H -1.75 -0.45 1.34"], "nearest_atoms_of_the_slab": ["O 0.00 0.00 0.00", "O -7.65 0.20 -0.46", "Y -7.54 -1.85 -1.29", "Y -1.62 1.21 -0.90", "O -1.79 3.36 -0.30", "O -1.66 -3.32 -0.46", "Y -3.49 -2.37 -1.23", "O -4.02 -4.60 -1.35", "Y -5.74 1.08 -1.02", "Y -6.00 -5.62 -1.26", "O -7.67 -4.07 -1.40", "O -5.38 -1.20 -1.44", "O -2.04 -0.79 -1.82", "O -5.86 3.25 -0.44", "O -3.68 1.80 -1.68", "Y -0.06 -1.93 -1.07", "Y -3.80 4.03 -0.84", "O -7.71 -6.74 -0.45"]}}, "orbital_levels_from_the_vacuum_eV": {"about": "A thin slab's edges differ from a thick crystal's, and may be those of either face. An empty level within 1.2 eV of the vacuum is left out.", "r²SCAN+rVV10": {"clean_slab_over_the_whole_zone": {"highest_filled": -5.7, "lowest_empty": -2.19}, "free_adsorbate": {"highest_filled": -4.68}, "with_the_adsorbate_on_the_mesh": {"highest_filled": -5.06, "lowest_empty": -1.53, "shares_of_those_on_the_adsorbate": [0.0, 0.08]}}, "HSE06": {"clean_slab_over_the_whole_zone": {"highest_filled": -6.37, "lowest_empty": -1.99}, "free_adsorbate": {"highest_filled": -5.44}, "with_the_adsorbate_on_the_mesh": {"highest_filled": -5.75, "lowest_empty": -1.34, "shares_of_those_on_the_adsorbate": [0.0, 0.07]}}}, "runs_below": "They are those on the slab with its adsorbate, and any that ran out of memory. The references' had like inputs, and are left out with their warnings. The first steps were stopped after six on purpose, which the DFT code can call a failure.", "run_times": ["run in the DFT code that needed more memory, 2 runs: 72 to 380 s each on 8 vCPUs (AMD EPYC).", "relaxations with a learned potential, and not DFT (153 atoms): 56 s on one shared H100.", "search for poses with the learned potential PET-MAD-S 1.6.0 and D3, 2 runs (153 atoms): 1,793 to 2,377 s each on 16 vCPUs (AMD EPYC).", "r²SCAN+rVV10 first steps from several poses in the DFT code, 4 runs (153 atoms): 417 to 1,743 s each on 8 vCPUs (AMD EPYC, Intel Xeon).", "r²SCAN+rVV10 relaxation, 4 runs (153 atoms): 422 to 1,313 s each on 8 vCPUs (AMD EPYC, Intel Xeon).", "r²SCAN+rVV10 single point, 3 runs (153 atoms): 261 to 353 s each on 16 vCPUs (AMD EPYC).", "rev-vdW-DF2 and RPBE single points (153 atoms): 131 s on 8 vCPUs (Intel Xeon).", "HSE06 single point (153 atoms): 1,173 s on 8 vCPUs (AMD EPYC).", "ωB97M-V single point (153 atoms): 2,279 s on 16 vCPUs (Intel Xeon)."]}